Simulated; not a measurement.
{"formula": "CaHfO3", "space_group": "R-3", "property": "dielectric response", "method": {"name": "r²SCAN perturbation theory, at 0 K", "program": "dft", "known_error": "In our tests against measurements, in r²SCAN, electronic permittivities under 5, in transition metals' compounds, were typically 10% off (4 crystals), and static ones under 20 were 4% off (85, mostly measured at room temperature)."}, "notes": ["The indices and the reflectance, at normal incidence, hold well below the gap and above the vibrations, and the polarisability is by Clausius and Mossotti's relation. A single permittivity is a mean over directions, and the single index and the reflectance follow from the mean electronic permittivity. The principal indices are listed lowest first, and the birefringence is their spread.", "Tensors have x along a and y in the plane of a and b, and a Born tensor is that of the atom at its site's listed position, with a row for each direction of the field.", "The listed frequencies are harmonic, at Γ and transverse, with each degenerate set given once. Stability away from Γ wasn't calculated.", "The values leave out spin–orbit coupling.", "The remaining notes are on the crystal's structure and ground state.", "The gap in r²SCAN is typically 20 to 30% too narrow, by our tests."], "caution": "The crystal's structure or ground state is in some doubt; see the notes after the results.", "structure": {"cell": {"a": 5.541, "c": 15.222}, "sites": [["Ca", "6c", 0, 0, 0.1382], ["Hf", "6c", 0, 0, 0.3495], ["O", "18f", 0.0204, 0.3912, 0.9235]], "relaxed_in": "r²SCAN", "starting_structure": "a calculated one from the Open Quantum Materials Database"}, "values": {"static_permittivity": 13.0, "electronic_permittivity": 3.69, "ionic_permittivity": 9.34, "refractive_index": 1.92, "principal_refractive_indices": [1.851, 1.956, 1.956], "birefringence": 0.106, "reflectance_below_the_gap": 0.1, "electronic_polarisability_Å3_per_formula_unit": 7.62, "static_permittivity_tensor": [[13.9, 0, 0], [0, 13.9, 0], [0, 0, 11.4]], "electronic_permittivity_tensor": [[3.83, 0, 0], [0, 3.83, 0], [0, 0, 3.43]], "born_charges_e": [{"site": "Ca", "mean": 2.55, "tensor": [[2.47, 0.03, 0], [-0.03, 2.47, 0], [0, 0, 2.73]]}, {"site": "Hf", "mean": 4.6, "tensor": [[5.1, -0.01, 0], [0.01, 5.1, 0], [0, 0, 3.58]]}, {"site": "O", "mean": -2.38, "tensor": [[-2.94, -0.54, 0.38], [-0.52, -2.11, -0.37], [0.46, -0.32, -2.1]]}], "infrared_active_frequencies_cm-1": [197, 239, 301, 310, 398, 416, 495, 666], "permittivity_that_each_adds": [0.06, 1.58, 4.71, 0.03, 1.38, 1.02, 0.55, 0.02], "other_optical_frequencies_cm-1": [124, 200, 227, 240, 277, 307, 457, 472, 558, 655], "highest_polar_longitudinal_frequency_cm-1": 686}, "ground_state": {"method": "r²SCAN", "program": "dft", "energy_above_hull_meV_per_atom": 31, "magnetic_order": "none"}, "notes_on_the_results": {"notes": ["Of the 9.34 that the ions add to the mean permittivity, 4.71 comes from the vibration at 301 cm⁻¹ (kinetic energy 85% O), 1.58 from that at 239 cm⁻¹ (63% Ca and 35% O) and 1.38 from that at 398 cm⁻¹ (96% O). The polar vibrations' mean frequency, weighted by what each adds and taken over inverse squares, is 310 cm⁻¹.", "The lowest optical vibration's kinetic energy is 95% Hf, and the highest one's 100% O.", "The structure's symmetry forbids piezoelectricity.", "The remaining notes are on the crystal's structure and ground state.", "The crystal lies 31 meV per atom above another structure of this formula, one from the Materials Project in space group Pnma."]}, "run_times": {"this_property": ["r²SCAN DFPT Γ-point phonons, permittivity and Born charges with their ground state (10 atoms, 4×4×4 k-mesh, further k-points of its own for the field's response): 16 s on 16 vCPUs (AMD EPYC)."]}}